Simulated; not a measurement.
{"formula": "CsMnBr3", "space_group": "P6_3/mmc", "property": "the elastic constants, and the bulk, shear and Young's moduli", "method": {"name": "small strains, starting from the crystal as relaxed in MS2", "program": "VASP 6.6.1", "run_in": "MS2", "as_run": ["VASP strained the relaxed crystal, in MS2."], "in_general": "The cell is strained slightly along each independent direction, its atoms are relaxed, and the elastic constants are read from the stresses, in the ground state's own method and magnetic order. The moduli are Hill's means for a dense polycrystal at 0 K. They say how a perfect crystal gives at first, and nothing of when it yields or breaks. Our DFT code, VASP or ABINIT gives the forces and stresses, and our own scripts fit the constants to them. Outside our DFT code they also relax the atoms, and they correct VASP's stress for its cutoff."}, "notes": ["VASP strained the relaxed crystal, in MS2."], "caution": "Some of these results are doubtful; see the notes after them.", "values": {"bulk_modulus_in_GPa": 14, "shear_modulus_in_GPa": 6, "Young's_modulus_in_GPa": 16}, "structure": {"cell": {"a": 7.696, "c": 6.44}, "sites": [["Cs", "2c", "1/3", "2/3", 0.25], ["Mn", "2a", 0, 0, 0], ["Br", "6h", 0.8399, 0.6798, 0.25]], "relaxed_in": "MS2", "starting_structure": "a measured one from the Crystallography Open Database"}, "notes_on_the_results": {"notes": ["Elastic constants in GPa (atoms relaxed under strains of about 1%, x along a and y in the plane of a and b): C₁₁ = 25.1, C₁₂ = 8.5, C₁₃ = 5.2, C₃₃ = 38.7, C₄₄ = 2.8.", "A polycrystal, by Hill's mean: bulk modulus 13.9 GPa, shear modulus 6.2 GPa, Young's modulus 16.1 GPa, Poisson's ratio 0.31. The crystal is so anisotropic that the mean is only a rough guide, since Reuss's and Voigt's bounds put the shear modulus between 4.9 and 7.4 GPa."]}, "run_times": {"this_calculation": ["The learned potential PET-OMat, finite-difference Hessian to precondition DFT's relaxation, 5 runs (10 atoms): 11 to 12 s each on 4 vCPUs, summing to 57 s.", "VASP, MS2 relaxation in a fixed cell for the elastic constants, 5 runs (10 atoms, 80 k-points, spin-polarised): from 7.9 min (2 steps) to 40 min (3 steps) on 16 vCPUs (AMD EPYC), summing to 83 min.", "Together these used 22 vCPU-hours."]}}